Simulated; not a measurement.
{"formula": "Nb2Mn3Fe", "space_group": "P6_3/mmc", "property": "magnetic moments under pressure", "method": {"name": "r²SCAN, from cells of slightly less and more volume with the shape and atoms relaxed, at 0 K", "program": "dft", "known_error": "In our tests of r²SCAN on three strongly magnetic metals, the net moment's fall with pressure was within 12% of the measured one in two of them, but three times too small in YFe₂, and in 29 crystals whose d ln m/d ln V was 1 or more, another meta-GGA found no magnetic order in half, and typically differed by a factor of two in the rest."}, "notes": ["r²SCAN can give V, Cr or Mn moments that are too large, or that the real metal lacks, and may then make it far too soft. In one test, on ten metals in which a third or more of the atoms were of those elements and had at least 1 μB, three bulk moduli were 24 to 43% below the measured ones, and the rest within 18%.", "The remaining notes are on the crystal's structure and ground state.", "r²SCAN puts the magnetic metals Cr, Fe and Co too low in energy beside many of their compounds, so one that has been made can seem unstable, most of all where that element is among its competing phases.", "r²SCAN can give a metal moments that are too large, or that the real one lacks, and can choose the wrong order."], "caution": "The crystal's structure or ground state is in some doubt; see the notes after the results.", "structure": {"cell": {"a": 4.912, "c": 7.965}, "sites": [["Nb", "4f", "1/3", "2/3", 0.0657], ["Mn", "6h", 0.8304, 0.6608, 0.25], ["Fe", "2a", 0, 0, 0]], "relaxed_in": "r²SCAN", "starting_structure": "a calculated one from the Open Quantum Materials Database"}, "values": {"log_moment_slope_with_log_volume": 2.31, "hydrostatic_bulk_modulus_GPa": 139}, "ground_state": {"method": "r²SCAN", "program": "dft", "energy_above_hull_meV_per_atom": 34, "magnetic_order": "antiferromagnetic"}, "notes_on_the_results": {"notes": ["With 2% less and more volume (steps of 0.02 in ln V), and the shape and atoms relaxed, in the same magnetic order, the pressure changes by +2.96 and −2.61 GPa, which is a bulk modulus of 139 GPa. Each 1% of volume changes a by 0.31% and c by 0.39%.", "The integral of the spin density's size, which is 1.86 μB per atom, changes by −4.64% when squeezed and by +4.60% when stretched, so d ln m/d ln V is 2.31.", "The remaining notes are on the crystal's structure and ground state.", "A non-collinear magnetic order, of which none was calculated, is likely to be lower.", "In its magnetic order, a distortion strains the crystal by up to 1.3% and shifts atoms by up to 0.04 Å, which is averaged out in the structure that is given."]}, "run_times": {"this_property": ["r²SCAN relaxation in a fixed cell, 6 runs (24 atoms, 280 k-points, spin-polarised): from 60 s (2 steps) to 2.0 min (4 steps) on 16 vCPUs (AMD EPYC), summing to 8.4 min."]}}